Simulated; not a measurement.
{"formula": "Ag3RuF7", "space_group": "Cm", "property": "Bader charges", "method": {"name": "r²SCAN, with Bader's analysis of the density", "program": "our DFT code", "known_error": "In our tests on over 100 crystals, our DFT code's and VASP's mean charges of an element differed by 0.01 e in the median, and by about 0.3 e at most, in perchlorates, where our DFT code's match a calculation with all the electrons."}, "notes": ["A Bader charge is not an oxidation state: in a salt it's usually smaller, and in an alloy it also counts how the atoms share the space.", "Our own script averages the atoms' charges, and gives any maximum of the density on a bond between two like atoms of a non-metal or metalloid to those atoms.", "The remaining notes are on the crystal's structure and ground state.", "r²SCAN puts Cu's and Ag's filled d levels too high, so such a compound's gap is typically 1 to 2 eV too narrow, and can close."], "structure": {"cell": {"a": 7.731, "b": 7.372, "c": 6.245, "beta": 121.63}, "sites": [["Ag", "2a", 0, 0, 0], ["Ag", "4b", 0.002, 0.2347, 0.4359], ["Ru", "2a", 0.4604, 0, 0.923], ["F", "2a", 0.1583, 0, 0.7362], ["F", "2a", 0.3723, 0, 0.1783], ["F", "2a", 0.6384, 0, 0.7887], ["F", "4b", 0.1398, 0.3135, 0.1646], ["F", "4b", 0.3644, 0.2241, 0.7075]], "relaxed_in": "r²SCAN", "starting_structure": "a calculated one from the Alexandria database"}, "values": {"mean_charges_e": {"Ag": 0.83, "Ru": 2.07, "F": -0.65}, "mean_basin_volumes_Å3": {"Ag": 18.7, "Ru": 10.8, "F": 12.1}}, "ground_state": {"method": "r²SCAN", "program": "our DFT code", "energy_above_hull_meV_per_atom": 74, "magnetic_order": "none"}, "run_times": {"this_property": ["Our DFT code, r²SCAN single point with Bader charges (11 atoms, 294 k-points): 31 s on 4 vCPUs (AMD EPYC)."]}}